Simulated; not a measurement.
{"formula": "MnSeO4", "space_group": "Pnma", "property": "Bader charges", "method": {"name": "r²SCAN+U (U = 1.7 eV on Mn), with Bader's analysis of the density", "program": "our DFT code", "known_error": "In our tests on over 100 crystals, our DFT code's and VASP's mean charges of an element differed by 0.01 e in the median, and by about 0.3 e at most, in perchlorates, where our DFT code's match a calculation with all the electrons."}, "notes": ["A Bader charge is not an oxidation state: in a salt it's usually smaller, and in an alloy it also counts how the atoms share the space.", "Our own script averages the atoms' charges, and gives any maximum of the density on a bond between two like atoms of a non-metal or metalloid to those atoms.", "The remaining notes are on the crystal's structure and ground state.", "In our tests on oxides of divalent Mn or Ni, the gap in r²SCAN with a U was mostly too narrow, by up to 1.8 eV.", "r²SCAN+U can choose the wrong magnetic order, or give one to a crystal that really has none."], "values": {"mean_charges_e": {"Mn": 1.63, "Se": 3.0, "O": -1.16}, "mean_basin_volumes_Å3": {"Mn": 10.5, "Se": 8.2, "O": 15.5}}, "structure": {"cell": {"a": 9.292, "b": 7.007, "c": 4.998}, "sites": [["Mn", "4a", 0, 0, 0], ["Se", "4c", 0.181, 0.25, 0.4815], ["O", "4c", 0.1236, 0.25, 0.7954], ["O", "4c", 0.3603, 0.25, 0.4575], ["O", "8d", 0.1263, 0.0541, 0.3363]], "relaxed_in": "r²SCAN+U (U = 1.7 eV on Mn)", "starting_structure": "a measured one from the Crystallography Open Database"}, "ground_state": {"method": "r²SCAN+U", "program": "our DFT code", "energy_above_hull_meV_per_atom": 61, "magnetic_order": "antiferromagnetic"}, "run_times": {"this_property": ["Our DFT code, r²SCAN+U single point with Bader charges (24 atoms, 120 k-points, spin-polarised): 23 s on 16 vCPUs (AMD EPYC)."]}}